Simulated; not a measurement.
{"formula": "Pd8AgZn2", "space_group": "C2/m", "property": "Bader charges", "method": {"name": "r²SCAN, with Bader's analysis of the density", "program": "our DFT code", "known_error": "In our tests on over 100 crystals, our DFT code's and VASP's mean charges of an element differed by 0.01 e in the median, and by about 0.3 e at most, in perchlorates, where our DFT code's match a calculation with all the electrons."}, "notes": ["Sites are numbered by element in the order of the structure's list, and are given only where an element's atoms differ by 0.05 e or more.", "A Bader charge is not an oxidation state: in a salt it's usually smaller, and in an alloy it also counts how the atoms share the space.", "Our own script averages the atoms' charges, and gives any maximum of the density on a bond between two like atoms of a non-metal or metalloid to those atoms.", "Electrons between the atoms, as in an electride, count as an atom's unless the density has a maximum there."], "structure": {"cell": {"a": 13.774, "b": 3.963, "c": 6.297, "beta": 108.49}, "sites": [["Pd", "4i", 0.0997, 0, 0.466], ["Pd", "4i", 0.1822, 0, 0.9182], ["Pd", "4i", 0.3538, 0, 0.7935], ["Pd", "4i", 0.4531, 0, 0.2734], ["Ag", "2a", 0, 0, 0], ["Zn", "4i", 0.2751, 0, 0.3524]], "relaxed_in": "r²SCAN", "starting_structure": "a calculated one from the Alexandria database"}, "values": {"mean_charges_e": {"Pd": -0.16, "Ag": 0.14, "Zn": 0.55}, "charges_of_unlike_sites_e": {"Pd1": -0.18, "Pd2": -0.14, "Pd3": -0.2, "Pd4": -0.11}, "mean_basin_volumes_Å3": {"Pd": 15.7, "Ag": 15.1, "Zn": 11.0}}, "ground_state": {"method": "r²SCAN", "program": "our DFT code", "energy_above_hull_meV_per_atom": 13, "magnetic_order": "none"}, "run_times": {"this_property": ["Our DFT code, r²SCAN single point with Bader charges (11 atoms, 600 k-points): 21 s on 16 vCPUs (AMD EPYC)."]}}